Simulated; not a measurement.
{"formula": "Hf2Rh6B", "space_group": "Fm-3m", "property": "plasma frequency and Fermi velocity", "method": {"name": "r²SCAN", "program": "The DFT code and BoltzTraP2 26.3.1", "known_error": "In our tests on 28 metals, its plasma frequencies missed the measured ones by 13% in the median and were mostly too high, most of all in the magnets Fe and FeSn, at 1.7 and 2.6 times the measured."}, "notes": ["BoltzTraP2 interpolated the bands from 145 irreducible k-points. The sums over the Fermi surface are at 300 K, without spin–orbit coupling. The plasma frequency is Drude's, unscreened. All electrons are taken to have one mean free path λ, which isn't calculated. Correlations that make electrons heavier are left out."], "structure": {"cell": {"a": 7.987}, "sites": [["Hf", "8c", 0.25, 0.25, 0.25], ["Rh", "24e", 0.2569, 0, 0], ["B", "4a", 0, 0, 0]], "relaxed_in": "r²SCAN", "starting_structure": "a calculated one, made by putting other elements into a structure from the Materials Project or the Crystallography Open Database and relaxing it with the learned potential PET-OMat"}, "values": {"plasma_frequency_eV": 4.66, "rms_fermi_velocity_1e5_m_per_s": 4.36, "resistivity_times_mean_free_path_1e-16_ohm_m2": 10.7}, "ground_state": {"method": "r²SCAN", "program": "dft", "energy_above_hull_meV_per_atom": 0, "magnetic_order": "none"}, "notes_on_the_results": {"notes": ["On their own k-mesh, these sums have 0.62 states per eV and atom at the Fermi level."]}, "run_times": {"this_property": ["r²SCAN single point with band energies, 3 runs (9 atoms, 7×7×7 k-mesh): from 10 s (bands at 29 k-points) to 19 s (bands at 145 k-points) on 4 vCPUs (AMD EPYC), summing to 42 s.", "r²SCAN single point with band energies, 2 runs (9 atoms, 7×7×7 k-mesh, bands at 320 k-points): 13 to 14 s each on 16 vCPUs (AMD EPYC).", "BoltzTraP2, band interpolation and Boltzmann transport, 3 runs (9 atoms, 9 bands): from 10 s (29 irreducible k-points) to 13 s (72 irreducible k-points) on 4 vCPUs (AMD EPYC), summing to 35 s.", "Together these used 12 vCPU-minutes."]}}